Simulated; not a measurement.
{"property": "migration barrier of a dopant or an impurity", "host": "La2O3", "host_structure": "hexagonal", "guest": "Au", "defect": "interstitial Au", "charge": -1, "unpaired_electrons": 0, "choice_of_charge": "A rough first look in r²SCAN tried the charges +3, +1 and −1. This one was taken as the lowest of those over part of the gap. It needn't be the stable one at a given Fermi level.", "definition": "The highest point of the lowest path that was found on which the guest can travel without end in at least one direction, counted from the defect's lowest form (a form is a relaxed local minimum), at a fixed charge and spin. As for diffusion in equilibrium, the path needn't pass through that form, though a guest that starts there has to get out of it first. The guest may take a host atom's site while that atom stays beside it (within 3.3 Å for the lowest form, unless the path has a lower one, and about 4.7 Å on the way, or 0.3 Å more in the larger cell). It leaves out the energy to form the defect, and any trapping at others.", "method": "Plane-wave PAW DFT in our DFT code, on the host's r²SCAN lattice, with the supercell fixed and all atoms free. Forms were relaxed from many starts and joined by climbing-image elastic bands, in r²SCAN at 420 eV, in 90 sites with one mean-value k-point. The search then went on from its low forms and hops in 240 sites with the Γ point. In all it took 111 relaxations and 99 bands in r²SCAN. r²SCAN's barrier is from single points on the deciding structures, at 520 eV with one mean-value k-point. HSE06's adds to each of those the change from r²SCAN to HSE06 in the 90-site cell, where both relaxed the forms and the bands. HSE06 had no search of its own. The barrier has no spin polarisation. Single points at 420 eV, with the searches' k-points, then tested the lowest form and the highest saddle against r²SCAN's triplet and, if that lay under 2.5 eV above, against a start with opposite spins. Warnings about magnetism can come from those. A charged cell has a uniform background, and no correction, which would nearly cancel in a barrier. There is no zero-point, thermal, spin–orbit or added dispersion term.", "known_errors": "Against measured barriers of interstitials, r²SCAN missed 13 in covalent semiconductors, mostly silicon, by 0.11 eV on average (at worst 0.75 too low); 5 of H, Li and He in TiO₂, SnO₂ and In₂O₃ by 0.42 eV on average (at worst 1.15 too low); and 10 loosely measured ones, most in nitrides, by 0.43 eV on average (at worst 1.15 too low). HSE06 did about as well. None was of a halogen or in HfO₂, ZrO₂ or Al₂O₃, and a measured barrier can include trapping or be along a harder direction. The search can miss a lower form or path. A second one, with other random starts and twice the effort, moved 3 of 97 barriers by over 0.1 eV. VASP, on the same structures, came within 0.02 eV of 18 r²SCAN barriers of closed-shell defects in hosts with a gap, on average, and 0.11 at worst.", "doubts": ["Some of these results are doubtful; see the notes after them."], "migration_barrier_eV": {"r2SCAN": 0.88, "HSE06": 0.91}, "r2SCAN_barrier_is_for_travel": "within the (0 0 1) plane", "directions": {"about": "These are r²SCAN's as relaxed, and those by extent count from form A. Directions and planes are in the conventional cell, and stand for their equivalents, which together may span more dimensions than one path does. All but the lowest had a lighter search, and so are upper bounds.", "r2SCAN_barriers_by_extent_of_travel_eV": {"within the (0 0 1) plane": 0.88, "in all three dimensions": 2.0}}, "path": {"about": "Structures and energies here are r²SCAN's as relaxed, before the final single points, and energies count from form A. A letter stands for all of a form's copies by symmetry, and a hop may be taken either way. Up to five of the lowest forms are listed, with those on the path. Other atoms than those named may lie well off their sites.", "forms": {"A": {"r2SCAN_energy_eV": 0.0, "is": "Au between the sites. Nearest to the guest are 5 O at 2.75 to 2.92 Å, 3 La at 2.80 to 2.90 Å, 3 La at 3.11 to 3.30 Å, 1 O at 3.14 Å and 1 O at 3.41 Å."}, "B": {"r2SCAN_energy_eV": 0.09, "is": "Au between the sites. Nearest to the guest are 4 O at 2.72 to 2.77 Å, 4 La at 2.78 to 2.95 Å, 2 O at 3.09 Å and at least 2 La at 3.25 Å."}, "C": {"r2SCAN_energy_eV": 0.7, "is": "Au on a site of O, with a displaced O atom 2.5 Å from it. Nearest to the guest are 1 O at 2.47 Å and 6 La at 2.87 to 3.02 Å."}, "D": {"r2SCAN_energy_eV": 0.73, "is": "Au between the sites, with a displaced O atom 3.2 Å from it. Nearest to the guest are 1 O at 2.68 Å, 3 La at 2.78 to 2.88 Å, 6 O at 3.00 to 3.28 Å and 1 La at 3.24 Å."}, "E": {"r2SCAN_energy_eV": 0.73, "is": "Au 0.9 Å from a site of O, with a displaced O atom 3.3 Å from it. Nearest to the guest are 3 La at 2.75 to 2.92 Å, 1 O at 2.78 Å, 4 O at 2.98 to 3.30 Å and 1 La at 3.20 Å."}}, "hops": [{"hop": 1, "between": ["A", "A"], "largest_moves": "Au by 2.8 Å, O by 1.2 Å and O by 1.2 Å", "r2SCAN_energies_along_it_eV": [0.0, 0.11, 0.09, 0.44, 0.88, 0.59, 0.2, 0.11, 0.08, 0.0], "is_the_highest": true}], "a_sequence_of_hops_that_repeats": [1], "at_the_highest_saddle": "Nearest to the guest are 2 La at 2.68 Å, 2 O at 2.70 to 2.71 Å and 4 O at 3.09 Å."}, "r2SCAN_as_relaxed_by_sites_in_the_supercell_eV": {"90": 0.91, "240": 0.88, "90, for the larger cell's form and saddle": 0.91}, "structures": {"about": "The cells are the host's r²SCAN ones. The atoms are those within 4.5 Å of the guest, in Å from it, as r²SCAN relaxed them. The saddle needn't lie beside the lowest form.", "space_group": "P-3m1 (164)", "conventional_cell_ang": [[3.936, 0.0, 0.0], [-1.968, 3.408, 0.0], [0.0, 0.0, 6.124]], "supercell_ang": [[15.743, 0.0, 0.0], [-7.872, 13.634, 0.0], [0.0, 0.0, 18.372]], "lowest_form": ["Au 0.00 0.00 0.00", "O 0.00 -1.67 -2.19", "La 0.00 -1.82 2.13", "O -2.06 1.75 -0.92", "O 2.07 1.75 -0.92", "La -2.08 -0.44 -1.97", "La 2.08 -0.44 -1.97", "O 2.05 -0.52 2.01", "O -2.04 -0.52 2.02", "La -1.94 1.84 1.59", "La 1.95 1.84 1.59", "O 0.00 3.01 0.88", "La 0.00 2.91 -1.55", "O 0.01 1.05 -3.24", "O 0.01 1.04 3.31", "O 0.00 -3.71 0.79", "O -3.79 -1.49 -0.80", "O 3.80 -1.49 -0.80", "La 0.00 -3.91 -1.62"], "highest_saddle": ["Au 0.00 0.00 0.00", "La 1.19 -0.68 2.30", "La -1.19 0.68 -2.30", "O 1.10 -0.64 -2.39", "O -1.10 0.64 2.39", "O 2.91 0.41 0.95", "O 1.10 -2.72 0.95", "O -2.91 -0.41 -0.95", "O -1.10 2.73 -0.95", "La 2.96 0.52 -1.54", "La 1.02 -2.82 -1.54", "La -2.96 -0.52 1.54", "La -1.02 2.82 1.54", "O 0.87 2.10 -3.23", "O -0.87 -2.10 3.24", "O -1.39 -1.80 -3.23", "O 1.39 1.80 3.24", "O 2.92 2.77 -0.90", "O -0.94 -3.92 -0.90", "O 0.94 3.92 0.90", "O -2.92 -2.77 0.90", "La 2.93 2.75 1.56", "La -0.92 -3.91 1.56", "La 0.92 3.91 -1.56", "La -2.93 -2.75 -1.56"]}, "notes_on_the_results": {"doubts": ["In r²SCAN a form with the displaced host atom further from the guest, or the host further rearranged, lies up to 0.2 eV below the lowest compact form. It isn't the zero here, so the barrier may be too low by that much, or the defect may break up before it travels."]}, "warnings_in_any_run_including_those_set_aside": {"cutoff_below_recommended": "The cutoff of 420 eV is below the recommended 500 eV.", "lost_moment": "An atom or the cell lost its initial magnetic moment.", "neb_end_point": "The first end point is at least 0.081 eV higher than another geometry on the same side of the energy maximum, so the barrier from this end point is underestimated.", "barrier_in_doubt": "The path is highest at an end point, so it has no barrier, to the accuracy of force_tolerance."}, "run_times": ["a first look at one charge, with several r²SCAN relaxations side by side, in our DFT code (91 atoms): 743 s on 16 vCPUs (AMD EPYC).", "a stretch of the search, which is many r²SCAN relaxations and elastic bands, in our DFT code, 5 runs (91 to 241 atoms): 5,238 to 7,315 s each on 16 vCPUs (AMD EPYC).", "r²SCAN single point, in our DFT code, 2 runs (91 atoms): 38 s each on 16 vCPUs (AMD EPYC).", "r²SCAN single point, at the higher cutoff and on the finer mesh, in our DFT code, 3 runs (241 atoms): 165 to 197 s each on 16 vCPUs (AMD EPYC).", "relaxations in r²SCAN and then in HSE06, in our DFT code, 2 runs (91 atoms): 123 to 141 s each on 16 vCPUs (AMD EPYC).", "elastic bands in r²SCAN and then in HSE06, with their ends' relaxations, in our DFT code (91 atoms): 802 s on 16 vCPUs (AMD EPYC).", "HSE06 single point, in our DFT code (91 atoms): 77 s on 16 vCPUs (AMD EPYC).", "r²SCAN single points that test a closed shell against spin-polarised states, in our DFT code (241 atoms): 474 s on 16 vCPUs (AMD EPYC).", "r²SCAN and HSE06 single points that test a closed shell against spin-polarised states, in our DFT code, 2 runs (91 atoms): 350 to 353 s each on 16 vCPUs (AMD EPYC)."]}